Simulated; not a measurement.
{"title": "Selective deposition: binding and first reactions of Ru(acac)₃ [tris(acetylacetonato)ruthenium] on amorphous WO₃ with 4.1 OH per nm² (a model of tungsten's native oxide)", "notation": "A star marks what is bound to the surface. acac is acetylacetonato.", "series": [{"series": "Selective deposition: Ru(acac)₃ [tris(acetylacetonato)ruthenium] on each surface", "what_changes": "the surface"}, {"series": "Selective deposition: each precursor on amorphous WO₃ with 4.1 OH per nm² (a model of tungsten's native oxide)", "what_changes": "the precursor"}], "method": {"slab": "The slab is a free film of fixed area, which a learned potential quenched from the melt, gave three split water molecules on top, and annealed. r²SCAN+rVV10 then relaxed it, and found no lower form in three anneals of 2 ps from 700 K. Its lower part is held, and its back is bare. For this record DFT relaxed all but the 41 held atoms of the slab's 105 (W₂₄H₆O₇₅), in a periodic cell of 13.00 by 13.00 Å at 120° (1.46 nm²) that is 35 Å high.", "dft": "Plane-wave PAW DFT, with a cutoff of 540 eV (around which the plane waves fade out), the Γ point alone, Gaussian smearing of 0.01 eV and a dipole correction. Each gas is one molecule in a box, at the same cutoff. Structures were converged on r²SCAN+rVV10's own forces, to 0.03 eV/Å unless a doubt says otherwise, by our optimiser, in which a learned potential only chooses the next point. Each energy is then a single point with a search for lower electronic states, magnetic ones included. The values in HSE06-D3(BJ), optB88-vdW and rev-vdW-DF2 are such single points on r²SCAN+rVV10's structures, and not those methods' own minima or saddles. ωB97M-V was run only where r²SCAN+rVV10 gives the slab a gap of over 1.2 eV in all the states concerned.", "search_for_poses": "Poses of the whole molecule were proposed by the learned potential PET-MAD-S 1.6.0 and another learned potential, from 240 starts and by brief heating. DFT relaxed 6 of the lowest. The bound state is the lowest that stayed whole, of those and of the reactions' own starts, and a lower one may exist.", "search_for_reactions": "The sorts of reaction were chosen by rule, from the molecule's groups and the face's sites. Each was searched with the potential PET-MAD (PET-MAD-S 1.6, learned from r²SCAN without spin), with D3(BJ) added, from many docked starts at a few sites of each kind and from the lowest poses, by climbing from half-made bonds and by driving them. A second search with a learned potential proposed further paths. DFT followed the likeliest paths of the likeliest sorts, going by their tops and by how firmly their products are held. A product is its own path's, where one was joined, and a lower one may lie at another site. A saddle has a negative curvature in DFT, and was followed down on both sides unless its outcome says otherwise. No barrier was searched for between the gas, the bound state and a path's own start. A lower path, or another reaction altogether, may exist.", "warnings": "The optimiser's points go through the program's interface for dynamics, which can warn of a trajectory's energy whenever the search jumps to an unrelated structure. A real change of electronic state at a given structure shows against its single point, and is then listed as a doubt.", "states": "All of these are r²SCAN+rVV10's, unless a key names another method. An atom's number is its place in the cell, and a bonded neighbour is any atom within about 1.3 times the sum of the covalent radii, which at a saddle can be a mere contact. An imaginary wavenumber is from DFT's curvature along a direction that the optimiser's model gave, so its size is a lower limit. Atoms' moments are Hirshfeld's. A slab's gap and edges are those of the whole thin slab at its k-points, surface states and underside included, so they aren't the material's own. Where a molecule has no bound empty level, its LUMO is a state of its box. The dipole is the whole cell's, and is positive where its positive end is on top. Lists of vibrations hold the other atoms still, and so can give a smaller imaginary one. Positions are those of the molecule and the atoms that hold it, with the vacuum along +z."}, "known_errors": ["This method's transition states missed our check against measurements: r²SCAN+rVV10 put 18 of 19, mostly of small molecules on silicon and metals, lower against the gas than experiments do, and was off by 0.38 eV on average (76% of their mean size, or 3.7 decades in a rate at 250 °C), and rev-vdW-DF2 by 0.30 eV (59%). A second check judged r²SCAN+rVV10's mean errors by pass marks that we fixed beforehand. Its measurements are mostly of small molecules, and its desorptions mostly of weakly bound ones, near 200 K. The 55 free-energy barriers to desorption from metals were 22% off, mostly too high, which passes, but is no better than guessing one value for all (rev-vdW-DF2 was 30% off, mostly too low, and misses). Without Au and Ag r²SCAN+rVV10's error is 32%, which would miss. The 31 on bare oxides and graphite were 18% off, which passes (rev-vdW-DF2 was 29% off, and misses). The 20 prefactors of desorption were 1.5 decades off, mostly too high, which only just passes, but is no better than guessing one value for all. The 16 free-energy barriers to a first reaction on metals were 26% off, mostly too low, which misses (rev-vdW-DF2 was 26% off, mostly too low, and misses). The 14 free-energy barriers to a layer's decomposition on metals were 51% off, mostly too high, which misses, and is no better than guessing one value for all (rev-vdW-DF2 was 50% off, and misses). The worst was four times too high, in a perfect layer that left its fragments no free site, and 3 more layers gave no value. The 10 chances that a precursor reacts at a collision were 4.2 decades off, too high in 8, which misses, and is no better than guessing one value for all (rev-vdW-DF2 was 4.0 decades off, too high in 8, and misses). About half of those references are our estimates from the dose that saturates a face, whereas the calculation is for its best site. The 12 chances that H₂ or CH₄ reacts at a collision with a metal were 1.6 decades off, too high in 12, which passes (rev-vdW-DF2 was 1.0 decades off, too high in 10, and passes). The 43 full layers' densities were 27% off, which misses. On metals the outcome was right for 42 of 43 molecules that react on heating, and 18 of 27 that leave whole, which misses. Another 5 of its slowest cases hadn't ended. No rate was checked for a precursor of Mo, Ru or Hf, on a native oxide, or for any precursor on a layer.", "In r²SCAN+rVV10, 39 bound states moved by 0.02 eV on average (1% of the binding), and by 0.2 eV at most. The tops of 34 fastest reactions moved by 0.11 eV (11% of the barrier): four were lower by 0.1 to 0.5 eV, and three were higher, the worst by 0.8 and 1.2 eV. Once a slower reaction's top fell by 0.5 eV, which made it the fastest. Both searches share their potentials and their rules for sites, so they can miss the same path.", "Outside the rates, energies are electronic ones, extrapolated to no smearing, with no zero-point, thermal or entropy terms and no spin–orbit coupling. They hold for this slab and coverage, and the slab's size wasn't varied for this case.", "The face is one ideal slab, without steps, defects or impurities other than any that its description names, and it carries one such molecule in each cell.", "These are calculated steps on ideal slabs, and no forecast of whether or where a film grows, even where the methods agree. A rule that we built on such steps called 22 of 50 published cases of selective deposition rightly (44%), where always saying “no selectivity” gets 25."], "doubts": ["This is one patch of 1.5 nm² of one glass, whose sites differ from each other and from other patches'. All of its W is W(VI), where a real native oxide has lower oxides and the metal beneath it, which can take or give electrons.", "Some of these results are doubtful; see the notes after them."], "binding": {"value": {"quantity": "adsorption energy, which is negative where it binds. With its sign turned it's the barrier to desorption, if none lies in the way of adsorption", "eV": {"r²SCAN+rVV10": -1.48, "HSE06-D3(BJ)": -1.46, "optB88-vdW": -1.76, "rev-vdW-DF2": -1.32}, "agreement": "The slab's 4 methods with dispersion agree on the sign, and span 0.44 eV, or 30% of r²SCAN+rVV10's value."}, "relaxed_poses_above_the_lowest_in_r²SCAN+rVV10_eV": "0.00, 0.01, 0.07, 0.22, 0.42, 0.58. These are the relaxations' own energies, before any search for a lower magnetic state.", "held_by": "2 hydrogen bonds between its O and the face's H", "shortest_distances_Å": {"its O to the face's H": 1.54}, "states": {"the surface alone": {"bonded_neighbours_Å": {"H102": "O56 0.98", "H104": "O103 0.98"}, "bader_charges_e": {"H102": 0.65, "H104": 0.65}, "gap_eV": {"r²SCAN+rVV10": 2.83, "HSE06-D3(BJ)": 3.83}, "band_edges_from_the_vacuum_eV": {"r²SCAN+rVV10": {"highest_filled": -8.19, "lowest_empty": -5.36}, "HSE06-D3(BJ)": {"highest_filled": -8.97, "lowest_empty": -5.14}}, "dipole_e_Å": 0.36}, "the free molecule": {"bonded_neighbours_Å": {"Ru106": "O113 1.99, O109 1.99, O123 1.99, O137 2.00, O141 2.01, O127 2.01", "O109": "C108 1.28, Ru106 1.99", "O141": "C139 1.27, Ru106 2.01"}, "bader_charges_e": {"Ru106": 1.73, "O109": -1.14, "O141": -1.15}, "moments_muB": {"molecule": 1.0, "Ru106": 0.79}, "homo_lumo_gap_eV": {"r²SCAN+rVV10": 0.85, "HSE06-D3(BJ)": 2.41}}, "the bound molecule": {"bonded_neighbours_Å": {"H102": "O56 1.02", "H104": "O103 0.98", "Ru106": "O127 1.97, O137 1.99, O113 2.01, O123 2.02, O141 2.02, O109 2.03", "O109": "C108 1.30, Ru106 2.03", "O141": "C139 1.29, Ru106 2.02"}, "bader_charges_e": {"H102": 0.68, "H104": 0.65, "Ru106": 1.71, "O109": -1.18, "O141": -1.17, "sum over the atoms from the gas": 0.11}, "moments_muB": {"cell": 1.0, "Ru106": 0.79}, "gap_eV": {"r²SCAN+rVV10": 0.13, "HSE06-D3(BJ)": 1.26}, "dipole_e_Å": 1.25}}, "vibrations": {"method": "r²SCAN+rVV10, harmonic, with imaginary wavenumbers written as negative", "moving_atoms": "C15H23O6Ru", "zero_point_energy_less_the_reactants_eV": 0.03, "wavenumbers_per_cm": [3322, 3200, 3193, 3191, 3153, 3149, 3144, 3141, 3141, 3139, 3111, 3108, 3105, 3097, 3095, 3093, 3034, 3032, 3031, 3030, 3028, 3028, 2537, 1596, 1576, 1563, 1554, 1544, 1535, 1485, 1480, 1476, 1474, 1470, 1465, 1465, 1464, 1463, 1455, 1453, 1452, 1422, 1414, 1385, 1383, 1383, 1380, 1379, 1377, 1373, 1296, 1287, 1284, 1230, 1220, 1217, 1053, 1045, 1045, 1044, 1042, 1042, 1040, 1039, 1034, 1030, 1027, 1026, 990, 967, 966, 959, 958, 949, 946, 945, 876, 811, 806, 801, 769, 702, 693, 689, 669, 666, 659, 649, 634, 622, 555, 553, 552, 477, 468, 455, 450, 439, 433, 355, 335, 315, 298, 281, 271, 265, 261, 246, 241, 236, 214, 197, 192, 189, 185, 183, 178, 166, 144, 115, 97, 85, 84, 78, 64, 63, 58, 50, 47, 42, 39, 28, 20, 17, 10]}, "positions_Å": "O56 -2.67 3.74 16.55; H102 -2.24 3.55 17.46; O103 1.34 4.59 16.03; H104 0.79 5.05 16.70; Ru106 -0.02 3.88 19.67; C107 -3.91 2.24 18.96; C108 -2.54 2.40 19.54; O109 -1.76 3.21 18.88; C110 -2.17 1.70 20.67; C111 -0.90 1.64 21.27; C112 -0.66 0.68 22.39; O113 0.10 2.34 20.94; H114 -4.37 3.22 18.80; H115 -4.55 1.63 19.60; H116 -3.81 1.76 17.98; H117 -2.93 1.04 21.09; H118 0.36 0.31 22.36; H119 -1.36 -0.16 22.37; H120 -0.79 1.21 23.34; C121 3.14 1.94 17.49; C122 2.43 2.96 18.33; O123 1.17 2.81 18.43; C124 3.18 3.95 18.98; C125 2.72 4.79 19.99; C126 3.64 5.79 20.61; O127 1.54 4.78 20.49; H128 3.17 0.99 18.03; H129 2.60 1.77 16.56; H130 4.17 2.25 17.27; H131 4.23 4.02 18.72; H132 3.67 5.64 21.69; H133 3.25 6.80 20.44; H134 4.65 5.73 20.21; C135 -2.43 6.37 22.14; C136 -1.65 5.90 20.95; O137 -1.13 4.74 21.08; C138 -1.53 6.73 19.83; C139 -0.85 6.47 18.63; C140 -0.94 7.50 17.55; O141 -0.17 5.41 18.35; H142 -3.19 5.62 22.40; H143 -2.91 7.33 21.97; H144 -1.76 6.45 23.00; H145 -2.04 7.67 19.88; H146 -1.64 7.15 16.79; H147 -1.30 8.45 17.92; H148 0.03 7.63 17.07"}, "notes_on_the_binding": ["HSE06-D3(BJ)'s values are less sure, since the program warned of the surface alone and the bound molecule (dispersion reference change)."], "reactions": [{"sort": "exchange of its acac with the face's O–H", "equation": "O–H* + Ru(acac)₃ → O–Ru(acac)₂* + Hacac", "outcome": "DFT joined no sound path from the reactants to the product. A proposed top converged to a saddle, which wasn't followed down.", "doubts": ["Some of these results are doubtful; see the notes after them."], "values": [{"quantity": "barrier, from the bound molecule to the highest saddle", "eV": {"r²SCAN+rVV10": 0.69, "HSE06-D3(BJ)": 0.49, "optB88-vdW": 0.77, "rev-vdW-DF2": 0.84}, "agreement": "The slab's 4 methods with dispersion span 0.35 eV, or 51% of r²SCAN+rVV10's value."}, {"quantity": "energy of the highest saddle, from the reactants apart", "eV": {"r²SCAN+rVV10": -0.79, "HSE06-D3(BJ)": -0.97, "optB88-vdW": -0.99, "rev-vdW-DF2": -0.48}, "agreement": "The slab's 4 methods with dispersion agree on the sign, and span 0.51 eV, or 65% of r²SCAN+rVV10's value."}, {"quantity": "reaction energy with the by-product in the gas, from the reactants apart", "eV": {"r²SCAN+rVV10": -1.28, "HSE06-D3(BJ)": -1.18, "optB88-vdW": -1.45, "rev-vdW-DF2": -1.18}, "agreement": "The slab's 4 methods with dispersion agree on the sign, and span 0.27 eV, or 21% of r²SCAN+rVV10's value."}], "notes": ["HSE06-D3(BJ)'s values are less sure, since the program warned of the surface before the step, the surface after the step and the saddle (dispersion reference change)."], "states": [{"state": "the saddle", "lengths_Å": {"H105–O109": 1.0, "Ru106–O54": 2.69, "O54–H105": 2.23, "Ru106–O78": 4.38, "Ru106–O109": 2.56, "Ru106–O113": 2.05}, "imaginary_wavenumber_per_cm": 55, "bonded_neighbours_Å": {"O54": "W25 1.72", "O78": "W41 1.71", "H105": "O109 1.00", "Ru106": "O127 1.95, O141 1.96, O137 2.00, O123 2.00, O113 2.05", "O109": "H105 1.00, C108 1.32", "O113": "C111 1.26, Ru106 2.05"}, "bader_charges_e": {"O54": -0.91, "O78": -0.92, "H105": 0.67, "Ru106": 1.7, "O109": -1.21, "O113": -1.17}, "moments_muB": {"cell": 1.0, "Ru106": 0.79}, "gap_eV": {"r²SCAN+rVV10": 0.8, "HSE06-D3(BJ)": 1.96}, "dipole_e_Å": 1.75}, {"state": "the surface after the step", "is": "a minimum", "lengths_Å": {"Ru106–O54": 1.97}, "bonded_neighbours_Å": {"O54": "W25 1.77, Ru106 1.97", "Ru106": "O141 1.96, O54 1.97, O127 1.97, O78 1.97, O137 2.00, O123 2.02"}, "bader_charges_e": {"O54": -0.98, "Ru106": 1.8}, "moments_muB": {"cell": 1.0, "Ru106": 0.76}, "gap_eV": {"r²SCAN+rVV10": 0.73, "HSE06-D3(BJ)": 1.61}, "band_edges_from_the_vacuum_eV": {"r²SCAN+rVV10": {"highest_filled": -4.87, "lowest_empty": -4.13}, "HSE06-D3(BJ)": {"highest_filled": -5.67, "lowest_empty": -4.05}}, "dipole_e_Å": 1.35, "other_bonds_since_the_reactants": "O78–Ru106 formed"}], "vibrations_at_its_top": {"method": "r²SCAN+rVV10, harmonic, with imaginary wavenumbers written as negative", "moving_atoms": "C15H22O8Ru", "zero_point_energy_less_the_reactants_eV": 0.09, "wavenumbers_per_cm": [3197, 3196, 3192, 3167, 3143, 3141, 3141, 3139, 3135, 3100, 3098, 3097, 3097, 3091, 3077, 3056, 3034, 3033, 3031, 3029, 3023, 3021, 1658, 1569, 1561, 1555, 1548, 1538, 1482, 1479, 1477, 1470, 1468, 1464, 1464, 1461, 1453, 1451, 1450, 1449, 1435, 1406, 1392, 1384, 1383, 1380, 1379, 1375, 1368, 1356, 1298, 1289, 1269, 1218, 1212, 1199, 1049, 1047, 1045, 1044, 1043, 1042, 1038, 1032, 1029, 1027, 1026, 1024, 965, 962, 956, 954, 952, 948, 929, 900, 890, 802, 799, 797, 706, 694, 672, 666, 665, 660, 645, 638, 554, 552, 547, 530, 483, 471, 448, 434, 430, 397, 355, 351, 329, 301, 299, 292, 284, 282, 267, 262, 258, 250, 237, 224, 223, 219, 215, 190, 180, 171, 166, 158, 134, 122, 116, 99, 91, 89, 82, 73, 66, 63, 58, 52, 47, 39, 33, 22, 16, -54]}, "positions_Å": {"the saddle": "W25 3.11 5.34 15.17; W41 2.45 9.78 14.45; O54 2.86 6.56 16.35; O78 1.88 9.03 15.88; H105 1.19 7.97 16.79; Ru106 2.06 5.77 18.79; C107 -0.69 9.34 17.47; C108 -0.45 7.91 17.80; O109 0.65 7.35 17.35; C110 -1.32 7.15 18.54; C111 -1.05 5.81 18.94; C112 -2.19 4.99 19.44; O113 0.08 5.26 18.93; H114 0.16 9.93 17.83; H115 -1.61 9.70 17.92; H116 -0.74 9.48 16.39; H117 -2.28 7.57 18.79; H118 -2.62 5.46 20.33; H119 -1.85 3.99 19.69; H120 -2.98 4.93 18.68; C121 3.21 1.90 17.44; C122 2.83 3.02 18.36; O123 2.35 4.06 17.79; C124 3.01 2.87 19.74; C125 2.69 3.79 20.73; C126 2.85 3.43 22.18; O127 2.24 4.98 20.56; H128 3.59 1.04 17.99; H129 2.35 1.60 16.85; H130 3.97 2.25 16.74; H131 3.40 1.92 20.07; H132 1.88 3.47 22.68; H133 3.50 4.16 22.67; H134 3.27 2.43 22.30; C135 2.34 9.28 21.20; C136 2.78 8.08 20.41; O137 1.85 7.52 19.73; C138 4.12 7.70 20.41; C139 4.68 6.72 19.58; C140 6.16 6.53 19.53; O141 4.01 5.97 18.78; H142 2.05 10.08 20.50; H143 3.13 9.66 21.85; H144 1.46 9.03 21.79; H145 4.80 8.28 21.01; H146 6.64 6.91 20.43; H147 6.39 5.47 19.39; H148 6.55 7.06 18.67", "the surface after the step": "W25 3.05 5.34 15.14; W41 2.41 9.83 14.36; O54 2.82 6.74 16.21; O78 1.90 9.12 15.87; Ru106 2.05 8.01 17.50; C121 -2.03 6.67 17.52; C122 -0.82 7.50 17.81; O123 0.26 7.11 17.24; C124 -0.94 8.65 18.60; C125 0.05 9.56 18.92; C126 -0.28 10.81 19.68; O127 1.30 9.47 18.60; H128 -2.81 6.83 18.26; H129 -2.42 6.95 16.54; H130 -1.77 5.61 17.47; H131 -1.94 8.88 18.93; H132 -0.19 11.67 19.01; H133 0.43 10.95 20.49; H134 -1.30 10.78 20.07; C135 5.88 9.27 18.92; C136 4.59 8.53 18.83; O137 3.86 8.81 17.83; C138 4.29 7.56 19.82; C139 3.18 6.74 19.85; C140 3.03 5.69 20.91; O141 2.20 6.78 19.02; H142 5.75 10.30 18.60; H143 6.59 8.80 18.24; H144 6.29 9.24 19.93; H145 5.04 7.42 20.59; H146 3.85 5.71 21.62; H147 2.09 5.84 21.44; H148 2.98 4.71 20.43"}, "notes_on_the_results": {"doubts": ["Its saddle is DFT's version of a proposed path's top, and wasn't joined to the reactants and the product, so a higher one may lie on the way."]}}], "other_sorts_that_were_searched": [{"sort": "scission of its Ru–acac bond", "equation": "Ru(acac)₃ → Ru(acac)₂* + acac*", "outcome": "The potential ranked it behind those above, so DFT didn't follow it."}], "rates": {"about": "Rates are by transition-state theory, from each named method's energies on r²SCAN+rVV10's structures, with a value for each temperature. The spread is the range of the methods' logarithms. rev-vdW-DF2 and optB88-vdW are close kin, so their agreement shows little. Gases are ideal, with their translation, rigid rotation, symmetry number and spin. Calculated vibrations are r²SCAN+rVV10's harmonic ones, of the whole molecule and of the surface's light atoms that it engages. A small imaginary one counts as real, and any under 50 cm⁻¹ is raised to that. Every site is taken to cover 0.2 nm², to match the calculated one, to ignore its neighbours and to trap each molecule that strikes it while it's empty. Desorption follows from that by detailed balance. “At once” marks a constant over kT/h, about 10¹³ s⁻¹, where this theory fails and no spread is given. A reaction's rate is how fast an unreacted site is converted for good, if that were its only reaction. A product can fall back until its by-product leaves, or until a further step uses it up, which is assumed to take a second. Only the time that a site spends unreacted is counted, so a rate can exceed that step's. The rate includes the wait for a molecule, so it can't exceed the collisions, and methods that all reach that limit may still differ on the barrier. Tunnelling, other conformers and a weakly bound molecule's free gliding are left out, so the spread isn't the whole error. These are single steps on an ideal face, and not rates of growth.", "celsius": [150, 250, 350, 450], "gas_pressure_Pa": 10, "log10_collisions_with_a_site_per_second": [4.1, 4.1, 4.0, 4.0], "the_whole_molecule": {"vibrations": "calculated", "entropy_of_adsorption_J_per_mol_K_at_250_C_and_1_bar": -230, "desorption": {"log10_prefactor_per_second_at_250_C": 19.9, "arrhenius_activation_energy_eV_at_250_C": {"r²SCAN+rVV10": 1.39, "rev-vdW-DF2": 1.23, "optB88-vdW": 1.67, "HSE06-D3(BJ)": 1.37}, "log10_rate_constant_per_second": {"r²SCAN+rVV10": [3.2, 6.4, 8.6, 10.1], "rev-vdW-DF2": [5.2, 8.0, 9.9, 11.3], "optB88-vdW": [0.0, 3.8, 6.4, 8.2], "HSE06-D3(BJ)": [3.6, 6.7, 8.8, 10.3], "spread": [5.2, 4.2, 3.5, 3.1]}}, "log10_share_of_sites_taken_if_it_did_not_react": {"r²SCAN+rVV10": [-0.1, -2.4, -4.6, -6.1], "rev-vdW-DF2": [-1.1, -4.0, -5.9, -7.3], "optB88-vdW": [0.0, -0.2, -2.3, -4.2], "HSE06-D3(BJ)": [-0.1, -2.6, -4.8, -6.3], "spread": [1.1, 3.8, 3.6, 3.1]}}, "reactions": [{"equation": "O–H* + Ru(acac)₃ → O–Ru(acac)₂* + Hacac", "vibrations": "calculated", "over_its_transition_state_from_the_bound_molecule": {"log10_prefactor_per_second_at_250_C": 12.2, "arrhenius_activation_energy_eV_at_250_C": {"r²SCAN+rVV10": 0.75, "rev-vdW-DF2": 0.9, "optB88-vdW": 0.83, "HSE06-D3(BJ)": 0.55}, "log10_rate_constant_per_second": {"r²SCAN+rVV10": [3.2, 5.0, 6.1, 6.9], "rev-vdW-DF2": [1.4, 3.5, 4.9, 5.9], "optB88-vdW": [2.3, 4.2, 5.5, 6.4], "HSE06-D3(BJ)": [5.7, 6.9, 7.7, 8.4], "spread": [4.3, 3.4, 2.8, 2.5]}}, "log10_chance_that_a_colliding_molecule_reacts_before_it_leaves": {"r²SCAN+rVV10": [-0.3, -1.5, -2.5, -3.2], "rev-vdW-DF2": [-3.8, -4.5, -5.0, -5.4], "optB88-vdW": [0.0, -0.1, -0.9, -1.8], "HSE06-D3(BJ)": [0.0, -0.2, -1.1, -1.9], "spread": [3.8, 4.4, 4.1, 3.6]}, "log10_rate_per_site_per_second": {"r²SCAN+rVV10": [3.1, 2.6, 1.5, 0.8], "rev-vdW-DF2": [0.3, -0.5, -1.0, -1.4], "optB88-vdW": [2.3, 3.7, 3.1, 2.2], "HSE06-D3(BJ)": [4.1, 3.9, 2.9, 2.1], "spread": [3.8, 4.4, 4.1, 3.6]}}]}, "notes_on_the_results": {"doubts": ["D3's coefficients for W switch near these structures, by a step of about 0.13 eV for each such atom, so HSE06-D3(BJ)'s values are less sure."]}, "run_times": ["placing of the adsorbate's starts, by geometry alone: 12 s on 4 vCPUs (Intel Xeon).", "relaxations with a learned potential, and not DFT, 2 runs (148 atoms): 2 to 47 s each on one shared H100.", "anneals by molecular dynamics, and relaxations with a learned potential, and not DFT, 2 runs (133 to 148 atoms): 50 to 88 s each on one shared H100.", "search for poses with the learned potential PET-MAD-S 1.6.0 and D3 (148 atoms): 2,401 s on 16 vCPUs (AMD EPYC).", "r²SCAN+rVV10 relaxation, with the learned potential PET-MAD choosing the steps, 12 runs (105 to 148 atoms): 45 to 2,031 s each on 16 vCPUs (AMD EPYC, Intel Xeon).", "r²SCAN+rVV10 single point, with a search for lower electronic states, 8 runs (105 to 148 atoms): 88 to 2,023 s each on 16 vCPUs (AMD EPYC, Intel Xeon).", "r²SCAN+rVV10 relaxation of a molecule in the DFT code, with the learned potential PET-MAD choosing the steps (43 atoms): 376 s on 16 vCPUs (AMD EPYC).", "r²SCAN+rVV10 single point of a molecule in the DFT code, with a search for lower electronic states (43 atoms): 114 s on 16 vCPUs (AMD EPYC).", "search for the step's paths with the learned potential PET-MAD and D3(BJ), 2 runs (148 atoms): 5,019 to 12,779 s each on 32 vCPUs (AMD EPYC, Intel Xeon).", "first guesses at the step's saddles with the learned potential PET-MAD and D3(BJ), 2 runs (148 atoms): 571 to 735 s each on 16 vCPUs (Intel Xeon).", "searches for saddles and their ends with a learned potential, and not DFT, 6 runs (148 atoms): 17 to 590 s each on one shared H100.", "turning groups about their bonds, with no energies, 2 runs: 5 s each on 4 vCPUs (AMD EPYC).", "checks of the proposed structures with the learned potential PET-MAD and D3(BJ), 2 runs (148 atoms): 424 to 856 s each on 8 vCPUs (AMD EPYC, Intel Xeon).", "r²SCAN+rVV10 search for saddles and their ends in the DFT code, with the learned potential PET-MAD choosing the steps (148 atoms): 18,975 s on 32 vCPUs (Intel Xeon).", "search for the lowest product with the learned potential PET-MAD and D3(BJ) (148 atoms): 894 s on 16 vCPUs (Intel Xeon).", "r²SCAN+rVV10 relaxation of a molecule in the DFT code, with the learned potential PET-MAD choosing the steps (15 atoms): 27 s on 8 vCPUs (AMD EPYC).", "r²SCAN+rVV10 single point of a molecule in the DFT code, with a search for lower electronic states (15 atoms): 40 s on 8 vCPUs (AMD EPYC).", "r²SCAN+rVV10 search near a path's top in the DFT code, with the learned potential PET-MAD choosing the steps, 2 runs (148 atoms): 876 to 2,914 s each on 16 vCPUs (AMD EPYC, Intel Xeon).", "rev-vdW-DF2 single point, with a search for lower electronic states, 4 runs (105 to 148 atoms): 54 to 536 s each on 16 vCPUs (AMD EPYC, Intel Xeon).", "optB88-vdW single point, with a search for lower electronic states, 4 runs (105 to 148 atoms): 71 to 409 s each on 16 vCPUs (AMD EPYC, Intel Xeon).", "HSE06-D3(BJ) single point, with a search for lower electronic states, 3 runs (133 to 148 atoms): 900 to 2,881 s each on 16 vCPUs (AMD EPYC, Intel Xeon).", "rev-vdW-DF2 single point of a molecule in the DFT code, with a search for lower electronic states (43 atoms): 78 s on 16 vCPUs (AMD EPYC).", "optB88-vdW single point of a molecule in the DFT code, with a search for lower electronic states (43 atoms): 86 s on 16 vCPUs (AMD EPYC).", "HSE06-D3(BJ) single point of a molecule in the DFT code, with a search for lower electronic states (43 atoms): 18 s on one H200.", "rev-vdW-DF2 single point of a molecule in the DFT code, with a search for lower electronic states (15 atoms): 59 s on 8 vCPUs (Intel Xeon).", "optB88-vdW single point of a molecule in the DFT code, with a search for lower electronic states (15 atoms): 75 s on 8 vCPUs (Intel Xeon).", "HSE06-D3(BJ) single point of a molecule in the DFT code, with a search for lower electronic states (15 atoms): 93 s on 8 vCPUs (Intel Xeon).", "HSE06-D3(BJ) single point, with a search for lower electronic states (105 atoms): 20 s on one H200.", "r²SCAN+rVV10 force constants by finite differences in the DFT code, 21 runs (43 to 148 atoms): 418 to 7,268 s each on 16 vCPUs (AMD EPYC, Intel Xeon).", "r²SCAN+rVV10 force constants by finite differences in the DFT code (15 atoms): 1,013 s on 8 vCPUs (Intel Xeon)."]}